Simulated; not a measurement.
{"material": "amorphous SiO₂/largely crystalline HfO₂ with an oxide layer of 75% Lu and 25% Sr", "family": "dipole layers between amorphous silica and largely crystalline hafnia", "design": {"dopant": "Lu", "codopant": "Sr", "share": 25}, "added_cations_1e14_per_cm2": {"Lu": 5.44, "Sr": 1.81}, "method": "Learned potentials made this structure. NEP89 quenched the two films, and PET-MAD relaxed them, and then, with every mass set to 25 u, melted the middle of the stack at 5000 K, held it at 3200 K for 4.5 ps, cooled it to 1400 K in 9 ps and then to 100 K, and relaxed it. r²SCAN at 500 eV (PAW, Γ point, dipole correction) then relaxed it for up to 12 steps, towards 0.12 eV/Å. Atoms tagged 0 stayed where the potentials put them, and those tagged 2 moved as one body. The undoped stacks' and crystalline oxides' values were calculated beforehand in the DFT code, with the same PAW files. A threshold shift is the vacuum step of a blank, which is the same stack with a layer of HfO₂, less this stack's.", "check_against_measurements": "This method missed its check: for six elements, differences between mean shifts were 0.32 V off, where 0.25 was allowed and predicting no change gives 0.44. That supports a large change's direction, and not its size. The other quantities are unchecked. No measured shift was compared for Lu. Measured with Sr alone, in other stacks: the most negative of five caps of unknown dose (Kirsch et al., Applied Physics Letters, 2008), whose shifts were 0.25 to 0.6 V in size (Sivasubramani et al., VLSI Symposium 2007).", "limits": "There is no silicon channel, gate metal or fixed charge, and the layer was put at the interface by hand. The potentials have no explicit long-range electrostatics. PET-MAD's energies favour large dipoles more than r²SCAN's do, so it probably exaggerates differences between layers. The slab's free faces can set its gap. The melt's height is fixed by an assumed volume for each oxide, which the added thickness mostly repeats.", "note": "This is one small glass. Its step scatters from glass to glass by 0.6 to 1.2 V, depending on the layer, so only the mean of many is a prediction. A state's shares are as the DFT code divides it among the atoms, and another division would give other shares.", "zero_of_the_shifts": "The blank only adds HfO₂ to HfO₂, which should shift nothing, yet its vacuum step lies 0.26 ± 0.05 V from that of the stack with no layer, for an unknown cause. So the zero of these shifts is unsure by about that much, and those from the blank were mostly more negative than the measured ones.", "threshold_shift_of_all_cells_V": {"mean": -0.418, "standard_error": 0.079, "cells": 126, "mean_from_the_stack_with_no_layer": -0.154}, "r2SCAN": {"vacuum_step_hafnia_less_silica_eV": -0.337, "slab_gap_eV": 3.432, "highest_filled_state_shares": {"O": 0.94, "Si": 0.02, "Hf": 0.03, "Lu": 0.01, "Sr": 0.0}, "lowest_empty_state_shares": {"O": 0.56, "Si": 0.42, "Hf": 0.0, "Lu": 0.02, "Sr": 0.0}, "threshold_shift_V": -1.504, "largest_force_left_eV_per_angstrom": 0.068, "dopants": {"Lu": {"effective_coordination_number": 5.02, "oxygen_bond_angstrom": 2.197, "share_of_its_oxygens_on_Si": 0.54, "share_of_its_oxygens_on_Hf": 0.54}, "Sr": {"effective_coordination_number": 6.57, "oxygen_bond_angstrom": 2.577, "share_of_its_oxygens_on_Si": 0.57, "share_of_its_oxygens_on_Hf": 0.71}}, "Si_O_Si_bridges": 38, "oxygens_on_one_Si": 20, "O_O_bonds": 0}, "structure_from_the_learned_potentials": {"cell_angstrom": [10.5, 10.5, 29.0], "elements": "O Si O Si O O Si Si O Si O Si O O O O Si O O O O Si Si O O O Si O O O O O Si O O O O Si O O O O Si O O Si Si Si O O O Si O O Si O O O O O O Si Si O O O O O Si Si Si Si O Hf O O Hf O O O Hf Hf O O O Hf O Hf O Hf O O Hf O O O O Hf O O O O O Hf Hf O O Hf Hf O O Hf Hf O Hf O O Hf O O O O O O O O Hf O Hf O Hf O O O O O O Hf O O O Hf Hf Hf Lu O Lu O O O O Sr Lu O O Sr Lu Lu O Lu O O O", "tags": "0011100001111100010101111001100101010111011010111111001101100000000000111122222221121211112122221211111121212222222221211112222111221212111121111111111111111111111", "positions_angstrom": [[10.264, 2.8, 5.358], [2.263, 7.018, 6.902], [3.507, 2.449, 17.005], [6.757, 1.385, 12.352], [3.732, 7.262, 10.779], [3.798, 2.827, 8.147], [10.419, 5.594, 7.398], [8.931, 3.667, 5.867], [3.517, 6.931, 5.899], [5.478, 6.221, 16.507], [4.649, 1.868, 10.103], [3.591, 3.042, 9.697], [10.27, 6.545, 12.997], [4.187, 9.79, 10.368], [2.628, 7.058, 8.483], [5.298, 7.05, 7.723], [6.586, 6.3, 8.315], [6.767, 0.276, 13.499], [7.691, 7.498, 8.38], [8.954, 7.027, 10.729], [1.378, 5.684, 6.719], [1.132, 1.941, 11.377], [3.206, 8.782, 11.21], [8.967, 2.622, 9.8], [0.355, 0.798, 10.527], [4.754, 1.205, 6.206], [3.985, 2.627, 6.543], [6.513, 0.525, 10.892], [1.702, 1.309, 12.705], [5.816, 10.239, 8.177], [1.142, 0.468, 5.988], [9.882, 9.082, 12.608], [9.658, 3.0, 8.428], [1.885, 1.041, 15.357], [2.437, 2.69, 5.995], [9.958, 0.158, 14.848], [10.167, 6.987, 8.174], [9.288, 7.62, 12.287], [3.642, 4.723, 9.778], [9.155, 0.267, 18.044], [7.506, 3.908, 5.081], [1.64, 9.01, 10.749], [5.309, 0.363, 9.83], [3.308, 9.922, 7.298], [0.056, 3.118, 11.828], [5.055, 7.336, 6.136], [0.531, 9.845, 9.886], [9.115, 7.665, 9.219], [5.83, 6.035, 9.761], [8.195, 4.45, 11.626], [9.576, 9.147, 9.636], [0.846, 6.572, 14.228], [1.452, 8.335, 6.394], [1.031, 9.946, 8.395], [3.838, 6.308, 9.5], [2.207, 2.697, 10.416], [5.306, 8.948, 5.912], [4.568, 7.666, 15.982], [2.131, 5.764, 13.684], [5.923, 6.235, 5.27], [10.247, 4.506, 8.58], [1.723, 9.815, 6.973], [6.281, 4.722, 5.842], [6.855, 5.044, 7.331], [4.933, 3.802, 5.914], [8.547, 2.899, 7.25], [9.44, 5.187, 6.177], [0.447, 2.175, 7.843], [0.943, 2.064, 6.274], [4.836, 10.209, 6.871], [3.345, 1.684, 15.579], [8.96, 3.08, 11.375], [2.39, 7.262, 17.671], [4.005, 8.595, 17.793], [0.591, 6.3, 23.856], [0.585, 8.741, 23.918], [9.34, 2.353, 23.495], [2.336, 6.349, 21.897], [4.086, 6.298, 23.854], [2.337, 1.101, 21.913], [2.336, 7.595, 23.486], [4.097, 3.662, 18.473], [8.323, 1.862, 12.197], [9.337, 9.074, 22.104], [7.789, 7.578, 12.923], [5.839, 2.353, 23.495], [4.119, 10.23, 20.334], [5.66, 0.928, 19.761], [3.882, 2.178, 19.773], [2.33, 6.342, 19.605], [5.834, 6.353, 21.897], [10.404, 3.018, 16.585], [0.59, 4.936, 22.379], [2.337, 3.819, 22.098], [7.588, 8.742, 23.919], [0.588, 3.498, 23.914], [7.57, 0.215, 20.195], [9.337, 7.597, 23.488], [5.274, 5.601, 13.108], [4.098, 7.551, 19.535], [6.051, 2.261, 18.261], [5.603, 10.13, 18.143], [6.074, 7.387, 17.762], [9.301, 6.388, 19.841], [4.087, 10.188, 22.395], [1.02, 1.871, 18.759], [9.34, 6.349, 21.901], [0.381, 7.086, 17.079], [7.589, 10.189, 22.398], [5.839, 3.824, 22.1], [7.589, 1.056, 23.872], [2.338, 2.351, 23.496], [0.587, 10.188, 22.396], [9.341, 3.819, 22.096], [7.591, 4.936, 22.377], [0.591, 1.054, 23.872], [4.086, 8.74, 23.916], [0.359, 3.763, 18.416], [4.089, 1.054, 23.871], [9.403, 8.258, 16.844], [4.148, 5.077, 20.194], [9.717, 5.533, 17.982], [7.288, 10.052, 16.096], [5.839, 9.078, 22.108], [7.591, 3.498, 23.91], [5.838, 1.105, 21.913], [5.837, 7.596, 23.486], [6.47, 2.74, 15.584], [5.938, 6.415, 19.657], [9.184, 2.981, 19.228], [4.087, 4.935, 22.379], [2.336, 9.074, 22.105], [7.531, 5.179, 20.176], [9.338, 1.1, 21.914], [2.624, 10.041, 18.059], [7.586, 6.301, 23.85], [0.565, 10.421, 20.332], [2.371, 0.653, 19.695], [2.285, 4.649, 18.37], [0.565, 5.029, 20.265], [4.087, 3.496, 23.912], [5.364, 3.923, 14.383], [9.442, 1.108, 19.784], [6.047, 0.992, 16.488], [0.186, 0.912, 16.692], [0.489, 7.399, 19.285], [6.842, 5.953, 11.803], [0.29, 5.743, 15.512], [3.206, 8.754, 12.816], [1.242, 8.018, 14.882], [5.896, 2.713, 12.733], [1.123, 3.479, 14.33], [7.768, 9.046, 17.961], [7.764, 7.674, 19.674], [4.313, 5.265, 15.658], [7.754, 4.041, 17.259], [8.232, 9.586, 14.254], [1.14, 9.994, 13.738], [5.475, 5.134, 17.969], [3.831, 6.912, 14.081], [6.744, 5.634, 15.676], [4.414, 0.469, 15.558], [3.611, 2.865, 14.48]]}, "structure_after_r2SCAN": {"cell_angstrom": [10.5, 10.5, 29.0], "elements": "O Si O Si O O Si Si O Si O Si O O O O Si O O O O Si Si O O O Si O O O O O Si O O O O Si O O O O Si O O Si Si Si O O O Si O O Si O O O O O O Si Si O O O O O Si Si Si Si O Hf O O Hf O O O Hf Hf O O O Hf O Hf O Hf O O Hf O O O O Hf O O O O O Hf Hf O O Hf Hf O O Hf Hf O Hf O O Hf O O O O O O O O Hf O Hf O Hf O O O O O O Hf O O O Hf Hf Hf Lu O Lu O O O O Sr Lu O O Sr Lu Lu O Lu O O O", "tags": "0011100001111100010101111001100101010111011010111111001101100000000000111122222221121211112122221211111121212222222221211112222111221212111121111111111111111111111", "positions_angstrom": [[10.264, 2.8, 5.358], [2.263, 7.018, 6.902], [3.713, 1.482, 16.783], [6.94, 1.001, 12.295], [3.791, 7.201, 10.723], [3.798, 2.827, 8.147], [10.419, 5.594, 7.398], [8.931, 3.667, 5.867], [3.517, 6.931, 5.899], [5.358, 5.471, 16.394], [4.782, 1.837, 10.05], [3.637, 2.96, 9.713], [10.301, 6.026, 12.754], [4.192, 9.762, 10.327], [2.628, 7.058, 8.483], [5.298, 7.05, 7.723], [6.586, 6.3, 8.315], [7.016, -0.193, 13.344], [7.691, 7.498, 8.38], [8.916, 6.757, 10.601], [1.378, 5.684, 6.719], [1.156, 1.764, 11.352], [3.268, 8.71, 11.161], [8.97, 2.584, 9.784], [0.307, 0.732, 10.441], [4.754, 1.205, 6.206], [3.985, 2.627, 6.543], [6.606, 0.299, 10.797], [1.639, 0.966, 12.624], [5.816, 10.239, 8.177], [1.142, 0.468, 5.988], [9.914, 8.603, 12.475], [9.658, 3.0, 8.428], [2.016, 0.289, 15.121], [2.437, 2.69, 5.995], [10.116, -0.679, 14.858], [10.167, 6.987, 8.174], [9.311, 7.154, 12.178], [3.61, 4.654, 9.794], [9.326, -0.737, 17.881], [7.506, 3.908, 5.081], [1.676, 8.968, 10.752], [5.355, 0.3, 9.798], [3.308, 9.922, 7.298], [0.113, 2.958, 11.814], [5.055, 7.336, 6.136], [0.532, 9.763, 9.88], [9.101, 7.596, 9.22], [5.807, 5.93, 9.712], [8.176, 4.193, 11.72], [9.59, 9.041, 9.686], [0.891, 5.928, 13.954], [1.452, 8.335, 6.394], [1.031, 9.946, 8.395], [3.851, 6.227, 9.468], [2.299, 2.508, 10.456], [5.306, 8.948, 5.912], [4.502, 7.008, 15.917], [2.148, 5.076, 13.418], [5.923, 6.235, 5.27], [10.247, 4.506, 8.58], [1.723, 9.815, 6.973], [6.281, 4.722, 5.842], [6.855, 5.044, 7.331], [4.933, 3.802, 5.914], [8.547, 2.899, 7.25], [9.44, 5.187, 6.177], [0.447, 2.175, 7.843], [0.943, 2.064, 6.274], [4.836, 10.209, 6.871], [3.477, 0.932, 15.252], [9.014, 2.885, 11.396], [2.295, 6.399, 17.555], [3.887, 7.747, 17.745], [0.53, 5.217, 23.656], [0.524, 7.659, 23.718], [9.279, 1.271, 23.295], [2.275, 5.266, 21.698], [4.025, 5.216, 23.655], [2.276, 0.019, 21.714], [2.275, 6.512, 23.287], [4.094, 2.705, 18.337], [8.47, 1.572, 12.135], [9.276, 7.991, 21.905], [7.847, 7.107, 12.906], [5.778, 1.271, 23.296], [4.051, 9.178, 20.093], [5.589, -0.023, 19.575], [3.815, 1.179, 19.604], [2.276, 5.348, 19.438], [5.773, 5.27, 21.697], [10.61, 2.085, 16.457], [0.529, 3.853, 22.18], [2.276, 2.737, 21.898], [7.527, 7.659, 23.72], [0.527, 2.415, 23.714], [7.523, -0.81, 19.902], [9.276, 6.515, 23.288], [5.2, 5.13, 13.037], [4.016, 6.55, 19.421], [6.026, 1.424, 18.216], [5.459, 9.299, 17.914], [5.979, 6.526, 17.655], [9.208, 5.406, 19.675], [4.027, 9.105, 22.196], [0.986, 0.971, 18.774], [9.279, 5.267, 21.701], [0.274, 6.163, 16.989], [7.528, 9.107, 22.198], [5.778, 2.741, 21.901], [7.528, -0.027, 23.673], [2.277, 1.268, 23.296], [0.526, 9.105, 22.196], [9.28, 2.737, 21.896], [7.53, 3.853, 22.177], [0.53, -0.028, 23.672], [4.025, 7.657, 23.716], [0.322, 2.808, 18.285], [4.028, -0.029, 23.671], [9.303, 7.314, 16.727], [4.104, 4.048, 20.03], [9.674, 4.578, 17.787], [7.299, 9.386, 16.033], [5.778, 7.995, 21.908], [7.53, 2.416, 23.71], [5.777, 0.023, 21.714], [5.776, 6.513, 23.287], [6.383, 2.042, 15.517], [5.868, 5.461, 19.497], [9.105, 2.002, 18.991], [4.026, 3.853, 22.179], [2.276, 7.992, 21.905], [7.463, 4.172, 19.953], [9.278, 0.018, 21.715], [2.442, 9.208, 17.801], [7.525, 5.218, 23.651], [0.519, 9.378, 20.152], [2.305, -0.325, 19.574], [2.268, 3.692, 18.174], [0.509, 4.016, 20.086], [4.026, 2.414, 23.712], [5.403, 3.379, 14.317], [9.427, 0.143, 19.587], [5.958, 0.262, 16.341], [0.492, -0.051, 16.638], [0.414, 6.396, 19.178], [6.743, 5.619, 11.795], [0.29, 5.112, 15.238], [3.269, 8.568, 12.752], [1.478, 7.352, 14.487], [6.023, 2.273, 12.699], [1.221, 2.852, 14.362], [7.726, 8.239, 17.842], [7.703, 6.695, 19.499], [4.153, 4.646, 15.532], [7.649, 3.188, 17.212], [8.312, 9.002, 14.216], [1.232, 9.444, 13.492], [5.383, 4.257, 17.8], [3.695, 6.415, 13.988], [6.6, 4.831, 15.531], [4.559, -0.251, 15.092], [3.672, 2.242, 14.322]]}, "run_times": ["melt and quench of 2 cells with the learned potential PET-MAD, 64 runs (163 atoms): 2,035 to 5,457 s each on 4 vCPUs (AMD EPYC, Intel Xeon).", "r²SCAN relaxation, 127 runs (163 atoms): 138 to 1,285 s each on 16 vCPUs (AMD EPYC, Intel Xeon).", "HSE06 single point, 4 runs (163 atoms): 678 to 1,212 s each on 16 vCPUs (Intel Xeon)."]}